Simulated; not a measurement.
{"step": "SiHCl3* → SiCl3* + H*", "covered_by": "iPr-amd*, 2 in the cell, or 1.3 a nm²", "abbreviations": {"iPr-amd": "N,N'-diisopropylacetamidinate, C8H17N2"}, "face": "CoSi(100)", "about": "Part of a network of reactions for the thermal atomic layer deposition of CoSi on itself. The slab was cut from the crystal at rev-vdW-DF2's lattice (a = 4.419 Å), and is 7.5 Å thick, with its lowest 50% of atoms held and Co and Si outermost. In rev-vdW-DF2 it had the lowest surface energy, by only 1 to 3%, of 29 endings of 6 low-index faces that aren't polar, each in its smallest cell, at chemical potentials midway between those of the film's equilibria with its two neighbouring solids. In rev-vdW-DF2's tests of this slab with Cl, CO and an adatom, a finer k-mesh than the energies' moved an energy of adsorption by up to 0.008 eV (0.5%), a wider cell (where the site was the same) by 0.005 eV (0.3%), and more held layers by 0.01 eV (0.7%), where the percentages are of those energies' mean size. The clean slab has no moment in rev-vdW-DF2, but r²SCAN+rVV10 has a magnetic state that is 20 meV an atom lower, which isn't used.", "method": "Plane-wave PAW DFT in our DFT code. rev-vdW-DF2 made the structures and vibrations, from starts that learned potentials proposed, and r²SCAN+rVV10, optB88-vdW and RPBE are single points on those structures. optB88-vdW is close kin to rev-vdW-DF2, so their agreement shows little. RPBE has no dispersion, so it binds large fragments too weakly, to the slab and to each other. A star marks what is adsorbed. Energies are electronic, with no zero-point energy unless they say so. PET-MAD ran with D3 dispersion. The slab is Co64Si64, with its lowest 64 atoms held, in a cell of 1.56 nm² by 25 Å, with a dipole correction. Its k-mesh is 2×2 shifted for structures and 2×2 shifted for energies, which are extrapolated from a Gaussian smearing of 0.2 eV. Each energy had a search for lower electronic states. rev-vdW-DF2's also tested for a magnet, and the other methods have spin only where it found one. In a bond or a structure the slab's atoms are marked (s) and the layer's (l), and z is from the slab's highest atom under the layer alone. Atoms count as bonded within 1.22 times the sum of their covalent radii plus 0.1 Å, and hollows of different stacking aren't told apart. Wavenumbers are with the slab held still, so by the reduced mass the stretch of a bond to one of its atoms is too low, by up to about half where that atom is much the lighter. The layer is held still too, so the stretch of a heavy atom's bond to one of its light atoms can be several times too low. The layer's copies are spectators, and whatever the equation names is added to them. Every structure has that same count, which stay whole on the slab but are arranged anew, and its energy is taken against the layer alone, as its own search arranged it, which needn't be the lowest way. What is added can squeeze the spectators into the rest of a small cell, which can cost more than on a wide face at this coverage. Only a metal atom that is added, bare or in a complex, may bond to spectators, and not if one of its ligands is their like. Any other bond to one counts as another species, and so as another step. Whether such a layer would form, or last at a process's temperature, isn't tested here. Each reactant and product is at its lowest found, in a cell of its own with the whole layer. But SiHCl3* was sought by landing the free molecule, so a lower form may lie behind a barrier. A path may pass through such a form, and the values still count from the given one.", "the_layer_alone_in_rev-vdW-DF2": {"copies_by_their_bonds": {"N to 1 Co; N to 1 Si": 2}}, "search": "The learned potential PET-MAD began 36 scans and 80 guesses with the bonds half made, tried tops in 192 further arrangements of the spectators, and refined the lowest. DFT tried 3 of its lowest paths, and a lower one may exist. Moves between sites, of the spectators too, are taken to be faster than the step.", "known_errors": ["Against 15 barriers of small molecules on Ru, Rh, Ir and NiAl, derived from measurements (three are those of functionals that match molecular beams, one of them RPBE), the mean absolute error was 0.41 eV (46% of the mean size) in rev-vdW-DF2, 0.50 (55%) in r²SCAN+rVV10, 0.35 (39%) in optB88-vdW and 0.16 (18%) in RPBE. On average rev-vdW-DF2 put the 7 from the gas 0.56 eV (77%) too low, the 5 splittings on the surface 0.29 eV (31%) too low and the 3 recombinations 0.28 eV (22%) too high. In rev-vdW-DF2, 29 differences between them of over 0.2 eV (0.87 on average) were 58% off, and 86% had the right sign. So rev-vdW-DF2 missed our pass mark (0.2 eV and 25%, with differences under 50% off and 85% right in sign). RPBE met it. Trends between faces are barely tested. No measured case had a halogen, a precursor or a large ligand, or was on Mo or a silicide.", "That check is of clean faces. Among spectators only two values were checked, water's binding among O on Ru and CO's barrier to burning among O on Rh (with 0.44 of a layer, against the measured 0.5), and the mean absolute error was 0.18 eV (20% of the mean size) in rev-vdW-DF2, 0.33 (37%) in r²SCAN+rVV10, 0.18 (21%) in optB88-vdW and 0.27 (30%) in RPBE. These are too few for a pass.", "A lower arrangement may exist. A fragment that is no step's reactant has seldom had such a start.", "Of 161 random states and tops on covered faces, a search twice as long from another seed found one lower by over 0.1 eV for 29 (18%), by 1.12 eV at most, and only a higher one for 25. It found one for 1 of the 2 that had none.", "In 14 random cases with no spin in the narrower cells, VASP's r²SCAN+rVV10 gave the saddles' heights over their two ends within 0.008 eV of this program's on average (1.0% of their mean size), and 0.04 eV at worst."], "outcome": "The top is a saddle that was converged on DFT's forces, with a negative curvature along its mode. DFT relaxations from its two sides gave the structures before and after it. Those could stop at 0.05 eV/Å, so either may be a shelf and no true minimum.", "top_above_the_reactants_eV": {"covered": {"rev-vdW-DF2": 0.41, "r²SCAN+rVV10": 0.48, "optB88-vdW": 0.53, "RPBE": 0.58, "range": "0.17 eV, 34% of their mean size (0.12 eV without RPBE)"}, "clean": {"r²SCAN+rVV10": -0.05, "optB88-vdW": 0.15, "RPBE": 0.04}}, "top_above_the_free_molecule_eV": {"covered": {"rev-vdW-DF2": -0.06, "r²SCAN+rVV10": -0.09, "optB88-vdW": -0.09, "RPBE": 1.6, "range": "1.69 eV, 367% of their mean size (0.03 eV without RPBE)", "signs": "differ, but only by RPBE's"}, "clean": {"r²SCAN+rVV10": -1.32, "optB88-vdW": -1.04, "RPBE": 0.04}}, "rise_of_the_top_from_the_clean_face_eV": {"rev-vdW-DF2": 1.12, "r²SCAN+rVV10": 1.22, "optB88-vdW": 0.95, "RPBE": 1.55, "range": "0.60 eV, 50% of their mean size (0.27 eV without RPBE)", "signs": "agree"}, "rates": {"about": "By transition-state theory, at kT/h over the highest in free energy of the top and the two sides, with no tunnelling, diffusion or count of equivalent paths. Where two fragments meet, a constant is per site, and is to be multiplied by both coverages. The adsorbate's atoms vibrate harmonically on a rigid slab, with imaginary modes and those under 50 cm⁻¹ raised to that, which understates the entropy of what is loosely bound. They leave out the layer's own vibrations and the entropy of its arrangements. The products apart have no energy here, so no rise to them is counted.", "°C": [200, 300, 400], "forward": {"rev-vdW-DF2_zero_point_change_to_the_top_eV": -0.12, "rev-vdW-DF2_prefactor_over_the_top_at_300_°C_per_s": "2.2e+12", "log10_rate_constant_per_s": {"rev-vdW-DF2": [9.2, 9.8, 10.3], "r²SCAN+rVV10": [8.4, 9.2, 9.7], "optB88-vdW": [7.9, 8.8, 9.4], "RPBE": [7.4, 8.3, 9.0], "range": [1.8, 1.5, 1.3], "range_without_RPBE": [1.3, 1.0, 0.9]}}, "from_the_gas": {"about": "Of an ideal gas that is trapped at every collision, and then either leaves or takes this step, on 15 sites a nm². It assumes a free way to where the path begins, which may be a ready hole in the layer, so the real chance may be orders of magnitude lower.", "collisions_per_site_and_s_at_10_Pa": [6900.0, 6300.0, 5800.0], "log10_chance_per_collision_if_the_way_in_is_free": {"rev-vdW-DF2": [-2.7, -2.8, -2.8], "r²SCAN+rVV10": [-2.4, -2.5, -2.6], "optB88-vdW": [-2.4, -2.5, -2.6], "RPBE": [-20.4, -17.4, -15.2], "range": [18.0, 14.9, 12.6], "range_without_RPBE": [0.3, 0.3, 0.2]}}}, "in_rev-vdW-DF2": {"apart": {"SiHCl3*": "Cl to 1 Co", "H*": "H to 1 Co and 1 Si"}, "along_the_path": {"before": {"eV_against_the_top_on_the_structures_mesh": -0.36, "parting_Si2–H3_Å": 1.47, "bonded": "Cl to 1 Co (×2)"}, "top": {"eV_against_the_top_on_the_structures_mesh": 0.0, "parting_Si2–H3_Å": 1.68, "bonded": "Cl to 1 Co (×2)"}, "after": {"eV_against_the_top_on_the_structures_mesh": -0.58, "parting_Si2–H3_Å": 2.41, "bonded": "Cl to 1 Co (×2); Si to 1 Si; H to 1 Co"}}, "at_the_top": {"bonds_to_the_slab_Å": {"Cl1–Co(s)": [2.36], "Cl5–Co(s)": [2.42]}, "own_bonds_Å": {"Cl1–Si2": 2.14, "Si2–H3": 1.68, "Si2–Cl4": 2.12, "Si2–Cl5": 2.17}, "bader_charge_e": -0.39, "bader_charges_e": {"Cl1": -0.7, "Si2": 2.02, "H3": -0.28, "Cl4": -0.72, "Cl5": -0.7}, "work_function_eV": {"the_layer_alone": 3.44, "with_it": 3.6}, "wavenumbers_cm-1": "580i 51 65 82 88 118 137 172 186 224 414 453 504 641 1034", "to_the_nearest_spectators_Å": ["Cl1–H(l) 2.71", "Cl1–H(l) 2.76"], "structure_Å": "Cl1 0.00 0.00 2.19; Si2 2.11 0.25 2.43; H3 2.54 -0.43 0.96; Cl4 2.31 -0.02 4.52; Cl5 2.41 2.38 2.24; Co(s) -0.34 -0.30 -0.13; Co(s) 2.75 2.78 -0.13; H(l) -1.51 1.25 4.06; H(l) -1.89 -1.71 3.25"}}, "notes": ["SiHCl3* is bound differently on the clean face (Si to 1 Co; Cl to 1 Co (×2)), so the two faces' values are of unlike states.", "Some of the clean face's values are from a cell of another width.", "On the clean face, the Si–H distance is already 1.96 Å in the minimum before the saddle, which is past what counts as a bond. ", "The two faces' tops are bound in unlike ways, so their difference includes a change of path.", "Where a top lies below the reactants or the products, the barrier is only the rise to the higher of those.", "In RPBE the reactant lies above the free molecule at this structure, so barriers and rates from that state mean little there."], "doubts": ["The barrier to getting through the layer from the gas has no estimate here, and may be what limits this step.", "Some of these results are doubtful; see the notes after them."], "notes_on_the_results": {"doubts": ["SiHCl3* on the clean face has a pose 0.54 eV lower in rev-vdW-DF2 that counts as broken, though its Si–H distance is only 1.91 Å, so its energy depends on where a bond is taken to end.", "In rev-vdW-DF2 4 of 5 starts of SiHCl3* on the clean face didn't stay as they were. The lowest of those became SiCl3* + H*, 0.54 eV below the given state, which may be short-lived.", "On PET-MAD 16 of 112 starts of SiHCl3* on the clean face broke up, so it may split as it lands. Its state is only the lowest that stayed whole."]}, "run_times": ["a search for a fragment's layers with the learned potential PET-MAD (236 atoms): 4,004 s on 16 vCPUs (AMD EPYC).", "anneals by molecular dynamics, and relaxations with a learned potential, and not DFT (182 atoms): 47 s on one shared H100.", "relaxations with a learned potential, and not DFT (182 atoms): 3 s on one shared H100.", "rev-vdW-DF2 relaxation of a slab in our DFT code, 4 runs (182 atoms): 355 to 525 s each on 16 vCPUs (AMD EPYC).", "rev-vdW-DF2 single point on a slab in our DFT code, with a search for lower electronic states, 3 runs (182 to 187 atoms): 168 to 2,221 s each on 16 vCPUs (AMD EPYC, Intel Xeon).", "a search for a fragment's poses with the learned potential PET-MAD (133 atoms): 1,006 s on 16 vCPUs (AMD EPYC).", "a search for a step's saddles with the learned potential PET-MAD, 2 runs (133 to 187 atoms): 3,218 to 9,435 s each on 16 vCPUs (AMD EPYC, Intel Xeon).", "a search for a fragment's poses among spectators with the learned potential PET-MAD (187 atoms): 904 s on 16 vCPUs (AMD EPYC).", "rev-vdW-DF2 search for a saddle and its ends in our DFT code, with the learned potential PET-MAD choosing the steps (187 atoms): 1,800 s on 16 vCPUs (AMD EPYC).", "r²SCAN+rVV10 single point on a slab in our DFT code, with a search for lower electronic states, 2 runs (182 to 187 atoms): 472 to 567 s each on 16 vCPUs (AMD EPYC, Intel Xeon).", "optB88-vdW single point on a slab in our DFT code, with a search for lower electronic states, 2 runs (182 to 187 atoms): 71 to 220 s each on 16 vCPUs (AMD EPYC, Intel Xeon).", "RPBE single point on a slab in our DFT code, with a search for lower electronic states, 2 runs (182 to 187 atoms): 44 to 50 s each on 16 vCPUs (AMD EPYC).", "rev-vdW-DF2 force constants of an adsorbate by finite differences in our DFT code (187 atoms): 847 s on 16 vCPUs (AMD EPYC)."]}